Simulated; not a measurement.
{"film": "amorphous InGaZnO₄ of low density (5.53 g/cm³)", "defect": "one added H", "method": "Plane-wave PAW DFT in VASP 6.6.1, with the potentials In_d, Ga_d_GW, Zn, O and H, at 450 eV, in a periodic amorphous cell of about 72 metal atoms, made self-consistent at the one k-point (¼, ¼, ¼). Each run begins with a rough one in PBEsol, which in a charged cell gives a BRMIX warning, as it starts from neutral atoms. Every run is a single point at a structure that r²SCAN relaxed in our DFT code, in a cell that a learned potential had quenched. A defect's structure is a minimum from a search about one site. It needn't be the lowest there, nor its charge the stable one. The cell has one defect for about 100 O, and a uniform background cancels any charge. Its O are matched to the perfect film's by the least movement, which also names any vacant site, and a distance from the defect is from the nearest of that site and its H. r²SCAN and LAK are meta-GGAs, and HSE06 is a screened hybrid. A shift is a core electron's binding energy, as XPS sees it, less its element's mean in the perfect cell. An initial-state shift has no hole, and is that of the depth of r²SCAN's 1s level, for the metals too. A shift with the hole comes from the cost in total energy of taking an electron from one atom's O 1s, In 3d, Ga 2p or Zn 2p shell and out of the cell, while the valence electrons relax, without spin, and the atoms and the other core electrons are held. That cost less the 1s level's depth is set against its mean over eight O, or two atoms of that metal, drawn at random from the perfect cell, and the difference is added to the initial-state shift. A defect's cell is aligned with the perfect one on the levels of the half of the atoms that lie furthest from the defect. The atoms described are any hydroxyl's O, the nearest metal to any H on metal and, where electrons are trapped, the nearby metal or pair of metals whose spheres gain most s electrons in r²SCAN. Beside an H, those must also match the metals that hold the electrons in our DFT code. If that leaves no O or no metal, the most changed one is added, which is that within 4 Å whose 1s level the defect moves most, up or down. In, Ga and Zn count as bonded to O within 2.65, 2.35 and 2.5 Å, and to H within 2.45, 2.2 and 2.25, and H to O within 1.3.", "film's_making": "The film is modelled by 8 cubic, periodic and stoichiometric cells of 168 atoms, with no surface and no hydrogen of their own. A learned potential cooled each from a melt, at 10 K/ps from 1,900 to 700 K, in a swollen box that it then released, which left it less dense, with wider voids. r²SCAN relaxed the cells to zero pressure, though a cube keeps a shear stress of about 1 GPa, and aged them: it put a vacancy (neutral, and +2) or a proton at each O, or a hydride beside each metal atom, relaxed, undid that and relaxed again, and kept any form that was over 0.04 eV lower with no O–O or metal–metal bond. A wider search can still find lower ones. A sputtered or ALD film isn't made so, and its structure may differ.", "known_errors": "An initial-state shift can have the wrong sign beside a defect: in our first 450 or so defects, r²SCAN's hole added 0.4 to 1.0 eV at a hydroxyl, and took 0.3 to 1.0 eV from a metal with trapped electrons, 0.2 ± 0.1 from a hydride's metal and 0.1 ± 0.2 from an O beside a vacancy. Beside a charged defect that was alone, with no free carriers, the shifts would be roughly 0.2 eV higher for each positive charge and lower for each negative one, which can be 100% of them, and that isn't added. The few drawn atoms leave the zero of the shifts with a hole unsure by about 0.04 eV, or 8% of a shift of 0.5 eV. In five defects' cells, a cutoff of 600 eV or four k-points moved r²SCAN's shifts by at most 0.01 eV, or 2% of their mean size. Between gases, such shifts were within about 5% of those of PySCF with all electrons, though each metal had only two or three gases. No larger cell was tried, and no second code has repeated a film.", "lab_check": "Against hydroxyls' measured O 1s shifts in eight crystalline hydroxides and oxyhydroxides, r²SCAN's were 14% (0.16 eV) off on average, mostly too small, which passes our bar of 25%. LAK's and HSE06's were 12% off. In amorphous InGaZnO₄, ZnGa₂O₄ and ZnAl₂O₄, seven separations of O 1s from a metal's line, less the same in that metal's own oxide, were 92% (0.23 eV) off in r²SCAN, which misses that bar, though the sources themselves scatter by 0.1 to 0.3 eV. The shifts of metal–metal bonds in GaSe and InSe had the right sign and were 33% too small, but are too few for a test. No shift at a vacancy or a hydride was checked.", "series": "XPS shifts: added H atoms in amorphous InGaZnO₄ of low density (5.53 g/cm³)", "cell": {"name": "cell 5, site 99", "atoms_with_no_defect": "In24 Ga24 Zn24 O96", "side_Å": 13.09, "film's_density_g/cm³": 5.53}, "charge": "+1", "hydrogen_is": "a hydroxyl", "atoms_within_4_Å_of_the_defect_or_described_below,_by_their_numbers_in_this_cell,_xyz_in_Å": "H 168: 0.00 0.00 0.00; O 85: -0.25 -0.89 0.26; O 125: 2.37 -0.43 0.66; In 20: 0.87 -1.32 2.10; Zn 50: -0.69 -0.13 -2.60; In 5: -2.29 -1.55 0.15; O 124: 0.99 -1.20 -2.30; O 83: -2.89 0.54 0.36; O 80: -1.16 1.69 -2.18; Ga 35: -2.22 1.90 -0.69; In 16: 2.70 -0.23 -1.42; In 2: 0.90 -2.82 -0.81; O 140: -2.14 -1.26 -2.00; O 109: -1.27 3.16 0.30; O 99: -0.18 -0.28 3.51; Zn 55: 0.14 3.15 1.65; O 131: 1.11 -3.21 1.20; O 141: 2.71 1.82 -1.57; O 135: 1.50 2.18 2.51; O 117: -1.79 -2.49 2.08; O 81: -1.13 -3.52 -0.83", "atoms": [{"line": "O 1s of atom 85", "is": "a hydroxyl's O", "neighbours_(and_how_many_O_each_metal_has)": "In at 2.15 Å (6 O), In at 2.19 Å (6 O), In at 2.48 Å (6 O); H at 0.964 Å", "from_the_defect_Å": 0.96, "in_the_perfect_film": "In at 2.08 Å (6 O), In at 2.12 Å (5 O), In at 2.22 Å (6 O)", "moved_from_there_Å": 0.27, "initial-state_shift_in_r²SCAN_eV": 0.82, "of_which_the_change_from_the_perfect_film_eV": 1.59, "shift_with_the_hole_eV": {"r²SCAN": 1.41, "LAK": 1.56, "HSE06": 1.43}}, {"line": "In 3d of atom 5", "is": "the most changed metal within 4 Å", "neighbours": "O at 2.09, 2.15, 2.17, 2.19, 2.20 and 2.49 Å; nearest metal In at 3.25 Å", "from_the_defect_Å": 2.77, "in_the_perfect_film": "O at 2.08, 2.10, 2.19, 2.20, 2.21 and 2.56 Å; nearest metal In at 3.26 Å", "moved_from_there_Å": 0.07, "initial-state_shift_in_r²SCAN_eV": -0.05, "of_which_the_change_from_the_perfect_film_eV": 0.34, "shift_with_the_hole_eV": {"r²SCAN": -0.07, "LAK": -0.04, "HSE06": -0.07}}], "other_atoms_within_4_Å": {"columns": "the atom (and its neighbours), its distance from the defect in Å, its initial-state shift in r²SCAN, and the change in that from the perfect film, in eV", "rows": ["O 125 (In2Ga) 2.50 -0.45 0.07", "In 20 (6 O, was 5 O) 2.63 -0.18 0.12", "Zn 50 (4 O) 2.69 -0.13 0.23", "O 124 (In3Zn) 2.78 0.42 0.23", "O 83 (InGa2) 2.97 0.08 0.06", "O 80 (InGaZn) 2.99 0.26 0.06", "Ga 35 (4 O) 3.00 0.16 0.05", "In 16 (5 O) 3.06 0.33 0.12", "In 2 (6 O) 3.07 0.10 0.30", "O 140 (In2Zn2) 3.18 0.13 0.23", "O 109 (GaZn2) 3.42 0.35 0.00", "O 99 (In2Ga) 3.53 -0.43 0.00", "Zn 55 (4 O) 3.56 0.11 -0.01", "O 131 (In3Zn) 3.61 -0.34 0.16", "O 141 (InZn2) 3.63 -0.63 0.07", "O 135 (GaZn2) 3.65 -0.11 0.00", "O 117 (In4) 3.71 -0.11 0.11", "O 81 (In4) 3.79 -0.20 0.26"]}, "initial-state_shifts_in_r²SCAN_of_the_cell's_95_O_other_than_a_hydroxyl's": {"mean_change_from_the_perfect_film_of_the_12_within_4_Å_eV": 0.1, "greatest_eV": {"here": 0.95, "at_the_same_sites_in_the_perfect_film": 0.98}, "number_over_+0.8_eV": {"here": 4, "at_the_same_sites_in_the_perfect_film": 4}}, "rough_addition_to_the_shifts_beside_the_defect_if_it_were_alone,_with_no_background_or_free_carriers,_as_a_point_charge_in_the_film's_calculated_static_permittivity_eV": 0.23, "mean_seconds_for_one_hole_on_16_vCPUs,_with_the_last_two_starting_from_r²SCAN's_orbitals": {"the start in PBEsol": 211, "r²SCAN": 352, "LAK": 441, "HSE06": 2669}, "run_times": ["r²SCAN ground state, with core levels and field gradients, in VASP, 2 runs (168 to 169 atoms): 653 to 741 s each on 16 vCPUs (AMD EPYC, Intel Xeon).", "single points with a core hole in r²SCAN, then LAK, then HSE06, in VASP, 2 runs (169 atoms): 3,417 to 3,934 s each on 16 vCPUs (Intel Xeon).", "LAK ground state, with core levels and field gradients, in VASP (169 atoms): 856 s on 16 vCPUs (AMD EPYC).", "HSE06 ground state, with core levels and field gradients, in VASP (169 atoms): 3,013 s on 16 vCPUs (AMD EPYC)."]}